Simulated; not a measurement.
{"formula": "PaNCl", "space_group": "Pmmn", "property": "band gap", "method": {"name": "HSE06, without phonons or spin–orbit coupling", "program": "dft", "known_error": "We have no test on such magnets, and in our tests on four magnetic dioxides of actinides HSE06 missed the measured gap by 0.3 eV on average."}, "notes": ["The least direct gap is taken within one spin.", "HSE06's band edges were sought on its k-mesh, at points where the ground state's bands lie at or near their edges, and where its own levels pointed to a narrower gap. So a place that symmetry doesn't fix is usually taken from those bands, and is only rough.", "HSE06 with spin–orbit coupling isn't set up here for magnets.", "Spin–orbit coupling, which is left out, splits a partly filled f shell, and may change this gap markedly.", "Coordinates of k are in the reciprocal axes of the conventional cell.", "The remaining notes are on the crystal's structure and ground state.", "Few compounds of Pa have been made, so a missing competing phase is likelier than usual.", "A partly filled 5f shell has several states in r²SCAN, and a calculation can end in one that is up to 0.1 eV per atom above the lowest, with another gap and another ranking of the magnetic orders.", "r²SCAN puts the filled 5f levels of protactinium too high and the empty ones too low, so the real gap may be much wider than r²SCAN's, as it was by 1.5 to 2 eV in our tests of three dioxides.", "The ground state's two gaps alone don't show whether spin–orbit coupling has inverted the bands.", "r²SCAN+rVV10 can choose the wrong magnetic order, or give one to a crystal that really has none."], "caution": "The crystal's structure or ground state is in some doubt; see the notes after the results.", "structure": {"origin_choice": 2, "cell": {"a": 3.973, "b": 4.005, "c": 8.515}, "sites": [["Pa", "2a", 0.25, 0.25, 0.1339], ["N", "2b", 0.25, 0.75, 0.0105], ["Cl", "2b", 0.25, 0.75, 0.633]], "relaxed_in": "r²SCAN+rVV10", "starting_structure": "a calculated one, made by putting other elements into a structure from the Materials Project or the Crystallography Open Database and relaxing it with the learned potential PET-OMat"}, "values": {"band_gap_eV": 1.35, "gap_type": "indirect", "valence_top_at": "zone-boundary point k = (0, 0.5, 0)", "conduction_bottom_at": "near k = (0.45, 0.43, 0)", "least_direct_gap_eV": 1.51, "least_direct_gap_at": "near k = (0, 0.42, 0.5)", "band_gap_with_spin_orbit_eV": null, "sizes_of_the_largest_moments_within_atomic_spheres_μB": {"Pa": 0.7}}, "ground_state": {"method": "r²SCAN+rVV10", "program": "dft", "energy_above_hull_meV_per_atom": 146, "band_gap_eV": 0.23, "band_gap_with_spin_orbit_eV": 0.17, "magnetic_order": "ferromagnetic", "kind_of_order_is_decided_in_this_method": false}, "notes_on_the_results": {"notes": ["Both edges belong to the majority spin.", "The remaining notes are on the crystal's structure and ground state.", "The crystal lies 146 meV per atom above another structure of this formula, one from OQMD in space group R-3m.", "The ground state's moments on protactinium are the spins alone, without the orbital moments that spin–orbit coupling brings. The real moments on protactinium, and their order, may be quite different, or they may vanish.", "The magnetic order is undecided, since the lowest states are too close to rank with confidence."]}, "run_times": {"this_property": ["HSE06 single point with band energies, 4 runs (6 atoms, 64 k-points, spin-polarised): from 60 s (bands at 6 k-points) to 2.2 min (bands at 4 k-points) on 16 vCPUs, summing to 6.2 min.", "PBEsol+U single point, 3 runs (6 atoms, 18 k-points, spin-polarised): 4 to 14 s each on 4 vCPUs (AMD EPYC), summing to 24 s.", "PBEsol+U search for the lowest filling of the orbitals (6 atoms, 18 k-points, spin-polarised, light settings): 15 s on 4 vCPUs (AMD EPYC).", "Together these used 1.7 vCPU-hours."]}}